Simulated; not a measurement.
{"formula": "C13H12N4O2", "space_group": "P-1", "property": "relaxed structure and formation energy", "method": {"name": "r²SCAN+rVV10", "program": "dft", "known_error": "On molecular and organic crystals with hydrogen in our tests, none with a Hubbard U, it put 14 formation energies 0.1 eV per atom below their measured enthalpies, and made volumes 5% too small, on average. Its competing phases and elements may have used any of our builds. Put on one zero, their energies agreed within 0.13 meV per atom in nine of ten, but about one magnetic run in fifty ended in another state."}, "notes": ["The hull is built from a list of measured and predicted phases of these elements, in the same method. Most of those were relaxed by a learned potential and then loosely by DFT, which in a few left the potential's cell as it was.", "The formation energy leaves out zero-point energy, which matters with so much hydrogen, and in our tests those of compounds rich in N–H bonds lay 0.06 to 0.19 eV per atom below their measured enthalpies.", "The cohesive energy is relative to free atoms, and not to free molecules.", "An organic compound can lie far above the hull and still keep, since its bonds change only over high barriers.", "The groups are judged by their atoms' distances, and leave out bonds to metals.", "A label such as C1 counts that element's sites, in the structure's order.", "The formation energy is relative to graphite, H₂ molecules, O₂ molecules and N₂ molecules.", "Our list of phases has no other structure of this formula, so none was compared.", "In a crystal of molecules, the gap in r²SCAN+rVV10 was typically 35 to 45% narrower than by G₀W₀ in our tests."], "structure": {"cell": {"a": 6.255, "b": 9.233, "c": 10.053, "alpha": 91.63, "beta": 95.22, "gamma": 94.59}, "sites": [["C", "2i", 0.0076, 0.1196, 0.2101], ["C", "2i", 0.0411, 0.8239, 0.2521], ["C", "2i", 0.1047, 0.0993, 0.6829], ["C", "2i", 0.1235, 0.9521, 0.7051], ["C", "2i", 0.1565, 0.0438, 0.146], ["C", "2i", 0.1709, 0.8953, 0.1661], ["C", "2i", 0.1988, 0.2786, 0.5091], ["C", "2i", 0.1965, 0.5196, 0.8922], ["C", "2i", 0.2941, 0.1201, 0.0618], ["C", "2i", 0.3905, 0.3097, 0.45], ["C", "2i", 0.3844, 0.4847, 0.8174], ["C", "2i", 0.4102, 0.411, 0.3453], ["C", "2i", 0.4542, 0.1407, 0.5864], ["H", "2i", 0.0044, 0.4106, 0.4171], ["H", "2i", -0.002, 0.2347, 0.1954], ["H", "2i", 0.0551, 0.7094, 0.2681], ["H", "2i", 0.0476, 0.5178, 0.8264], ["H", "2i", 0.1333, 0.7136, 0.4897], ["H", "2i", 0.1733, 0.4381, 0.9672], ["H", "2i", 0.2361, 0.8928, 0.6536], ["H", "2i", 0.2282, 0.6259, 0.9437], ["H", "2i", 0.2862, 0.8374, 0.1157], ["H", "2i", 0.3652, 0.3742, 0.7739], ["H", "2i", 0.4728, 0.9397, 0.3531], ["H", "2i", 0.4648, 0.5043, 0.1186], ["O", "2i", 0.2641, 0.4859, 0.307], ["O", "2i", 0.4012, 0.5852, 0.7096], ["N", "2i", 0.0104, 0.3376, 0.4904], ["N", "2i", 0.2416, 0.1693, 0.5962], ["N", "2i", 0.4045, 0.1853, 0.9944], ["N", "2i", 0.4538, 0.7778, 0.4983]], "relaxed_in": "r²SCAN+rVV10", "before_relaxation": {"source": "a measured one from the Crystallography Open Database", "space_group": "P-1", "cell": {"a": 6.321, "b": 9.412, "c": 10.25, "alpha": 90.31, "beta": 94.18, "gamma": 92.95}, "sites": [["C", "2i", 0.0118, 0.114, 0.2157], ["C", "2i", 0.0404, 0.8222, 0.2512], ["C", "2i", 0.1014, 0.1021, 0.6817], ["C", "2i", 0.1168, 0.9562, 0.6994], ["C", "2i", 0.1547, 0.0396, 0.1489], ["C", "2i", 0.1686, 0.8932, 0.1663], ["C", "2i", 0.1953, 0.2795, 0.5069], ["C", "2i", 0.2037, 0.5227, 0.8891], ["C", "2i", 0.2914, 0.1162, 0.0626], ["C", "2i", 0.3831, 0.3097, 0.4488], ["C", "2i", 0.388, 0.4831, 0.8145], ["C", "2i", 0.4027, 0.4111, 0.3445], ["C", "2i", 0.4513, 0.1442, 0.5863], ["H", "2i", 0.0008, 0.4037, 0.4256], ["H", "2i", 0.0025, 0.2135, 0.2031], ["H", "2i", 0.0492, 0.7227, 0.2636], ["H", "2i", 0.0751, 0.5226, 0.8295], ["H", "2i", 0.1148, 0.711, 0.4906], ["H", "2i", 0.1827, 0.4536, 0.9587], ["H", "2i", 0.2148, 0.9055, 0.6536], ["H", "2i", 0.2328, 0.6178, 0.9276], ["H", "2i", 0.266, 0.8424, 0.12], ["H", "2i", 0.3636, 0.385, 0.7792], ["H", "2i", 0.4777, 0.9255, 0.363], ["H", "2i", 0.48, 0.5127, 0.127], ["O", "2i", 0.2566, 0.4837, 0.3046], ["O", "2i", 0.4077, 0.5839, 0.7077], ["N", "2i", 0.0047, 0.3362, 0.4875], ["N", "2i", 0.2388, 0.1721, 0.5951], ["N", "2i", 0.3987, 0.1796, 0.9954], ["N", "2i", 0.4579, 0.7764, 0.4985]]}}, "values": {"formation_energy_eV_per_atom": -0.13, "energy_above_hull_meV_per_atom": 224, "cohesive_energy_eV_per_atom": 5.07, "band_gap_eV": 2.25, "gap_is_direct": false, "least_direct_gap_eV": 2.3, "density_g_per_cm3": 1.48, "volume_Å3_per_atom": 9.29, "magnetic_order": "none", "covalent_groups_of_non_metals_per_formula_unit": {"C13H12N4O2": 1}, "dimensions_of_bonding": 0, "is_polar": false, "nearest_neighbours_Å": {"H–N": 1.01, "C–H": 1.08, "C–N": 1.16, "C–O": 1.23, "C–C": 1.38}, "neighbours": {"C1, C2, C4 and C6": "1 H at 1.08 Å and 2 C at 1.38 to 1.40 Å (C–C–C 119 to 120°)", "C3 and C10": "2 C at 1.40 to 1.43 Å and 1 N at 1.39 to 1.41 Å", "C5": "3 C (2 at 1.40 and 1 at 1.42 Å)", "C7": "2 N at 1.34 and 1.38 Å and 1 C at 1.40 Å", "C8": "3 H at 1.09 Å and 1 C at 1.50 Å", "C9": "1 N at 1.16 Å and 1 C at 1.42 Å (N–C–C 178°)", "C11": "2 H at 1.09 Å (107° apart), 1 O at 1.45 Å and 1 C at 1.50 Å (O–C–C 108°)", "C12": "2 O at 1.23 and 1.35 Å and 1 C at 1.43 Å", "C13": "1 H at 1.08 Å and 2 N at 1.30 and 1.39 Å (N–C–N 112°)", "H1": "1 N at 1.01 Å, facing 1 O at 2.13 Å (N–H···O 126°)", "H2, H3, H4, H6, H7, H8, H9, H10, H11 and H12": "1 C at 1.08 to 1.09 Å", "H5": "1 N at 1.02 Å, facing 1 N at 2.04 Å (N–H···N 162°)", "O1": "1 C at 1.23 Å", "O2": "2 C at 1.35 and 1.45 Å (114° apart)", "N1": "2 H at 1.01 and 1.02 Å (116° apart) and 1 C at 1.34 Å", "N2": "3 C (1 at 1.38, 1 at 1.39 and 1 at 1.41 Å)", "N3": "1 C at 1.16 Å", "N4": "2 C at 1.30 and 1.39 Å (106° apart)"}, "lowest_mixture_of_other_formulas": [{"formula": "C", "share_of_atoms": 0.387}, {"formula": "NH4CH2O2N", "space_group": "Ibam", "share_of_atoms": 0.355, "formation_energy_eV_per_atom": -0.731, "structure_is_from": "the Materials Project"}, {"formula": "NH3", "space_group": "P2_13", "share_of_atoms": 0.258, "formation_energy_eV_per_atom": -0.365, "structure_is_from": "the Materials Project"}], "energy_above_that_mixture_meV_per_atom": 224}, "measured": ["Measured at 120 K: a = 6.321 Å, b = 9.412 Å, c = 10.250 Å, α = 90.31°, β = 94.18° and γ = 92.95° (Costa et al., Acta Crystallographica C, 2007; COD 2015760). The relaxed volume is 5.2% smaller. In the measured cell, the relaxed fractional coordinates put every atom but H within 0.09 Å of its measured place, and every H within 0.22 Å. A measured place of H is often rough, above all where it was found with X-rays, which hardly see H and put it too near the atom that it is bonded to."], "notes_on_the_results": {"notes": ["DFT reaches this structure both by itself and after a learned potential has taken the relaxation's first steps. No distortion of lower symmetry was looked for, except any that an order of spins or orbitals brings, so the crystal may be unstable against one.", "Its volume ends 5% smaller than in the measured structure from which it began. The calculation leaves out thermal and zero-point expansion.", "The strongest bonds, judged by their lengths, form separate C₁₃H₁₂O₂N₄ groups, and the shortest contact between those is H–N at 2.04 Å. Between atoms other than H it is N–N at 3.01 Å.", "No moments survive from a start with parallel spins.", "The band gap is indirect, from Γ to a point near k = (0.37, 0.06, −0.06). The least direct gap lies at the zone-boundary point k = (0, 0, 0.5). Here k is in the reciprocal axes of the conventional cell."]}, "run_times": {"relaxation_and_ground_state": ["The learned potential PET-MAD, first guess at the structure, which DFT may not use (62 atoms): 35 s on 4 vCPUs (Intel Xeon).", "r²SCAN+rVV10 single point, 2 runs (62 atoms, 18 k-points, spin-polarised): 18 to 30 s each on 16 vCPUs (Intel Xeon).", "r²SCAN+rVV10 relaxation, 5 runs (62 atoms): from 19 s (16 k-points, 2 steps) to 74 s (18 k-points, 16 steps) on 16 vCPUs (Intel Xeon), summing to 3.0 min.", "r²SCAN+rVV10 single point with band energies, 3 runs (62 atoms, 16 k-points): from 26 s (bands at 15 k-points) to 38 s (bands at 95 k-points) on 16 vCPUs (Intel Xeon), summing to 95 s.", "Together these used 88 vCPU-minutes."]}}